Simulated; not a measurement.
{"fragment": "Al(C2H5)3", "formula": "AlC6H15", "covered_by": "C2H5*, 4 in the cell, or 4.4 a nm²", "face": "CoAl(110)", "about": "Part of a network of reactions for the thermal atomic layer deposition of CoAl on itself. The slab was cut from the crystal at rev-vdW-DF2's lattice (a = 2.839 Å), and is 6.2 Å thick, with its lowest 50% of atoms held and Al and Co outermost. It's the face that NiAl and RhAl have lowest in rev-vdW-DF2, and its surface energy is 5% above that of CoAl's own lowest, (210), at the middle of the film's range of chemical potentials. In rev-vdW-DF2's tests of this slab with Cl, CO and an adatom, a finer k-mesh than the energies' moved an energy of adsorption by up to 0.02 eV (0.8%), a wider cell (where the site was the same) by 0.006 eV (0.3%), and more held layers by 0.04 eV (1.9%), where the percentages are of those energies' mean size. The clean slab has no moment in rev-vdW-DF2, but r²SCAN+rVV10 has a magnetic state that is 41 meV an atom lower, which isn't used.", "method": "Plane-wave PAW DFT in our DFT code. rev-vdW-DF2 made the structures and vibrations, from starts that learned potentials proposed, and r²SCAN+rVV10, optB88-vdW and RPBE are single points on those structures. optB88-vdW is close kin to rev-vdW-DF2, so their agreement shows little. RPBE has no dispersion, so it binds large fragments too weakly, to the slab and to each other. A star marks what is adsorbed. Energies are electronic, with no zero-point energy unless they say so. PET-MAD ran with D3 dispersion. The slab is Al32Co32, with its lowest 32 atoms held, in a cell of 0.91 nm² by 27.5 Å, with a dipole correction. Its k-mesh is 2×2 shifted for structures and 3×3 shifted for energies, which are extrapolated from a Gaussian smearing of 0.2 eV. Each energy had a search for lower electronic states. rev-vdW-DF2's also tested for a magnet, and the other methods have spin only where it found one. In a bond or a structure the slab's atoms are marked (s) and the layer's (l), and z is from the slab's highest atom under the layer alone. Atoms count as bonded within 1.22 times the sum of their covalent radii plus 0.1 Å, and hollows of different stacking aren't told apart. Wavenumbers are with the slab held still, so by the reduced mass the stretch of a bond to one of its atoms is too low, by up to about half where that atom is much the lighter. The layer is held still too, so the stretch of a heavy atom's bond to one of its light atoms can be several times too low. The layer's copies are spectators, and whatever the equation names is added to them. Every structure has that same count, which stay whole on the slab but are arranged anew, and its energy is taken against the layer alone, as its own search arranged it, which needn't be the lowest way. What is added can squeeze the spectators into the rest of a small cell, which can cost more than on a wide face at this coverage. Only a metal atom that is added, bare or in a complex, may bond to spectators, and not if one of its ligands is their like. Any other bond to one counts as another species, and so as another step. Whether such a layer would form, or last at a process's temperature, isn't tested here.", "the_layer_alone_in_rev-vdW-DF2": {"copies_by_their_bonds": {"C to 1 Al and 2 Co": 2, "C to 1 Al and 2 Co; H to 1 Co": 2}}, "known_errors": ["Against 9 binding energies of H, O and small molecules on Ru, Rh and Ir, derived from measurements, the mean absolute error was 0.33 eV (29% of the mean size) in rev-vdW-DF2, 0.49 (43%) in r²SCAN+rVV10, 0.33 (29%) in optB88-vdW and 0.29 (25%) in RPBE. In rev-vdW-DF2, all of them were too strong. RPBE's error is mostly that of NH₃ and two alkanes, which it binds too weakly or not at all. In rev-vdW-DF2, 7 differences between them of over 0.2 eV (0.61 on average) were 25% off, and 100% had the right sign. So rev-vdW-DF2 missed our pass mark (0.2 eV and 25%, with differences under 50% off and 85% right in sign). Trends between faces are barely tested. No measured case had a halogen, a precursor or a large ligand, or was on Mo or a compound.", "In all 26 whole reactions that were checked against tabulated enthalpies (of metal halides, carbonyls and RuO₄), all four methods put the way from the gaseous precursor to the film too far uphill, by a mean 1.6 to 1.9 eV a molecule (47% to 57% of the mean size). Their spread doesn't show this error, and how it's shared among the steps is unknown.", "That check is of clean faces. Among spectators only two values were checked, water's binding among O on Ru and CO's barrier to burning among O on Rh (with 0.44 of a layer, against the measured 0.5), and the mean absolute error was 0.18 eV (20% of the mean size) in rev-vdW-DF2, 0.33 (37%) in r²SCAN+rVV10, 0.18 (21%) in optB88-vdW and 0.27 (30%) in RPBE. These are too few for a pass.", "A lower arrangement may exist. A fragment that is no step's reactant has seldom had such a start.", "Of 161 random states and tops on covered faces, a search twice as long from another seed found one lower by over 0.1 eV for 29 (18%), by 1.12 eV at most, and only a higher one for 25. It found one for 1 of the 2 that had none.", "In 14 random cases with no spin in the narrower cells, VASP's r²SCAN+rVV10 gave the saddles' heights over their two ends within 0.008 eV of this program's on average (1.0% of their mean size), and 0.04 eV at worst."], "search": "The learned potential PET-MAD relaxed 56 starts, and then 48 changes to the lowest. The starts brought the free molecule down onto the layer or into a hole in it, or took its poses from the clean face, so a lower form may lie behind a barrier. One more had DFT's state on the clean face, held while the spectators settled. Some were set aside, as it broke up (6 starts); it bonded to a spectator (1 start). Another learned potential relaxed the lowest again. DFT relaxed 6 of the proposed structures.", "reaction": "Al(C2H5)3(g) → Al(C2H5)3*", "its_energy_eV": {"covered": {"rev-vdW-DF2": -0.7, "r²SCAN+rVV10": -0.72, "optB88-vdW": -0.95, "RPBE": 0.48, "range": "1.43 eV, 201% of their mean size (0.25 eV without RPBE)", "signs": "differ, but only by RPBE's"}, "clean": {"rev-vdW-DF2": -1.7, "r²SCAN+rVV10": -1.89, "optB88-vdW": -1.68, "RPBE": -0.24}}, "rise_from_the_clean_face_eV": {"rev-vdW-DF2": 1.0, "r²SCAN+rVV10": 1.17, "optB88-vdW": 0.73, "RPBE": 0.73, "range": "0.44 eV, 48% of their mean size (0.44 eV without RPBE)", "signs": "agree"}, "entrance": "PET-MAD pressed the molecule through the layer onto the slab and lifted it off in several ways, and DFT relaxed only the highest point of the lowest one or two, with the height of its centre held and springs that keep its bonds from stretching far, which can raise it. A point whose layer then moved by over 0.8 Å is passed over, so the easiest way in may be lower. It lay 5.6 Å from the slab, and at 0.64 eV against the free molecule in rev-vdW-DF2. It was still 1.5 Å above the layer there, so that energy probably comes from bending the molecule or rearranging the layer, which weren't told apart. It may be a real cost of getting ready to bind, or may be the search's. The layer moved by up to 0.3 Å in that relaxation, so a point further in may lie higher.", "in_rev-vdW-DF2": {"bonded": "it lies clear of the slab", "bonded_on_the_clean_face": "Al to 2 Al and 2 Co; C to 1 Co", "bonds_to_the_slab_Å": "none, and the nearest contact is 3.56 Å", "own_bonds_Å": {"Al1–C2": 1.98, "C2–C5": 1.54, "Al1–C9": 1.98, "C9–C12": 1.54, "Al1–C16": 1.98, "C16–C19": 1.54}, "bader_charge_e": -0.01, "bader_charges_e": {"Al1": 2.23, "C2": -0.66, "C5": 0.03, "C9": -0.66, "C12": 0.04, "C16": -0.67, "C19": 0.03}, "work_function_eV": {"the_layer_alone": 3.67, "with_it": 3.82}, "wavenumbers_cm-1": "39 43 49 54 61 72 77 86 98 113 124 137 184 200 223 256 288 316 467 534 552 611 631 649 887 893 910 931 937 940 977 983 991 1175 1181 1184 1211 1214 1219 1361 1362 1363 1392 1396 1399 1442 1444 1445 1452 1454 1458 2866 2889 2891 2909 2910 2916 2921 2928 2936 2959 2962 2965 2976 2984 2995", "to_the_nearest_spectators_Å": ["H17–H(l) 2.29", "H11–H(l) 2.34", "Al1–H(l) 2.44"], "structure_Å": "Al1 0.00 0.00 5.26; C2 -0.57 1.83 5.77; H3 -0.97 1.76 6.81; H4 0.29 2.51 5.85; C5 -1.65 2.44 4.86; H6 -1.29 2.57 3.83; H7 -2.55 1.80 4.80; H8 -1.99 3.43 5.21; C9 1.68 -0.78 5.96; H10 1.57 -0.79 7.07; H11 1.74 -1.85 5.68; C12 3.00 -0.08 5.60; H13 3.86 -0.51 6.13; H14 3.22 -0.16 4.52; H15 2.97 0.99 5.84; C16 -1.32 -1.10 4.28; H17 -1.25 -0.84 3.20; H18 -2.33 -0.76 4.57; C19 -1.22 -2.63 4.45; H20 -0.23 -3.01 4.17; H21 -1.96 -3.18 3.83; H22 -1.40 -2.93 5.49; H(l) -2.61 -2.05 1.80; H(l) 2.28 -3.00 3.72; H(l) 1.07 1.56 3.71"}, "notes": ["Al(C2H5)3* is bound differently on the clean face (Al to 2 Al and 2 Co; C to 1 Co), so the two faces' values are of unlike states."], "doubts": ["Some of these results are doubtful; see the notes after them."], "notes_on_the_results": {"doubts": ["In rev-vdW-DF2 3 of 6 starts of Al(C2H5)3* didn't stay as they were. The lowest of those became Al(C2H5)2* + C2H5*, 0.37 eV above the given state, which may be short-lived.", "On PET-MAD 6 of 56 starts of Al(C2H5)3* broke up, so it may split where it reaches the slab, as most of those starts put it in a ready hole in the layer. Its state is only the lowest that stayed whole.", "In rev-vdW-DF2 4 of 5 starts of Al(C2H5)3* on the clean face didn't stay as they were. The lowest of those became Al(C2H5)2* + C2H5*, 0.38 eV below the given state, which may be short-lived."]}, "run_times": ["a search for a fragment's layers with the learned potential PET-MAD (134 atoms): 3,899 s on 16 vCPUs (AMD EPYC).", "anneals by molecular dynamics, and relaxations with a learned potential, and not DFT (92 atoms): 112 s on one shared H100.", "relaxations with a learned potential, and not DFT, 2 runs (92 to 114 atoms): 1 to 2 s each on one shared H100.", "rev-vdW-DF2 relaxation of a slab in our DFT code, 10 runs (92 to 114 atoms): 65 to 309 s each on 16 vCPUs (AMD EPYC, Intel Xeon).", "rev-vdW-DF2 single point on a slab in our DFT code, with a search for lower electronic states, 7 runs (92 to 114 atoms): 26 to 1,439 s each on 16 vCPUs (AMD EPYC, Intel Xeon).", "a search for a fragment's poses with the learned potential PET-MAD (86 atoms): 1,463 s on 16 vCPUs (AMD EPYC).", "a search for a fragment's poses among spectators with the learned potential PET-MAD (114 atoms): 1,378 s on 16 vCPUs (Intel Xeon).", "a search for spectators' places around a held fragment with the learned potential PET-MAD (114 atoms): 161 s on 16 vCPUs (Intel Xeon).", "r²SCAN+rVV10 single point on a slab in our DFT code, with a search for lower electronic states, 4 runs (92 to 114 atoms): 95 to 333 s each on 16 vCPUs (AMD EPYC, Intel Xeon).", "optB88-vdW single point on a slab in our DFT code, with a search for lower electronic states, 4 runs (92 to 114 atoms): 82 to 138 s each on 16 vCPUs (Intel Xeon).", "RPBE single point on a slab in our DFT code, with a search for lower electronic states, 4 runs (92 to 114 atoms): 28 to 79 s each on 16 vCPUs (AMD EPYC, Intel Xeon).", "rev-vdW-DF2 force constants of an adsorbate by finite differences in our DFT code, 4 runs (114 atoms): 422 to 863 s each on 16 vCPUs (AMD EPYC, Intel Xeon).", "rev-vdW-DF2 relaxation with a molecule's height held in our DFT code, with the learned potential PET-MAD choosing the steps, 2 runs (114 atoms): 57 to 157 s each on 16 vCPUs (AMD EPYC)."]}